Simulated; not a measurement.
{"material": "amorphous La₀.₉Zr₀.₁O₁.₁₃N₀.₂₈ on GaN", "family": "amorphous insulators on GaN and silicon carbide", "design": {"channel": "GaN", "host": "La", "guest": "Zr", "share": 0.1, "nitrogen": 0.2}, "what": "one cell of amorphous La₀.₉Zr₀.₁O₁.₁₃N₀.₂₈", "formula": "La35Zr4N11O44", "method": "Quenched from the melt with the learned potential PET-MAD, which also gave the vibrations, and relaxed with its cell in r²SCAN (our DFT code). The gap with vibrations is from one snapshot, so its difference from the gap at rest is noisy. A gap is at Γ. It passes over one filled level for every 20 anions, and up to as many empty ones that are spread over fewer than ten atoms. The optical permittivity is from r²SCAN in VASP.", "check_against_measurements": {"summary": "Barriers for holes were compared with 18 photoemission values from three groups, mostly of simple oxides on GaN. A change of insulator within one group's values was 0.63 eV off, against 1.03 eV for predicting no change, but among the metal oxides alone it was hardly better than predicting no change. Barriers for electrons failed the same check (1.6 eV off, no better than no change), and oxynitrides, the interface's own dipole and the other properties are unchecked.", "properties": {"barrier for holes": {"bar": "missed, with an error in a change of 0.63 eV, where 0.5 was allowed and predicting no change gives 1.03", "least_change_taken_as_resolved": "0.65 eV"}}, "failed": {"barrier for electrons": "an error in a change of 1.63 eV, against a bar of 0.50 and 1.60 for predicting no change"}}, "known_limit": "Against 12 measured cases on GaN and SiC, ten of this method's conduction edges were within about 0.8 eV, as often high as low. MgO's was about 3 eV too low, and that of an oxide of Al and Ti 1.5 eV too high. So a change in the barrier for electrons between insulators was no better than predicting none.", "caveats": ["By our own rule, a cell is partly crystallised if its cations' strongest Bragg peak is over half a perfect crystal's. Glassy ones have 0.15 to 0.4 of it, and some lie between.", "The hybrid's gaps of these glasses can miss those of real films by about 2 eV either way. Silica's is 9.9 eV against a measured 8.9 (Afanas'ev and Stesmans, 2000), and MgO's barriers on GaN are 2.3 eV for holes and 0.1 for electrons, against a measured 1.2 and 2.8 (Supardan and colleagues, 2019)."], "quench_ps": 13.8, "partly_crystallised": false, "density_g_cm3": 5.915, "optical_permittivity_zz": 4.998, "gap_ev": {"r2scan": 2.332, "hse06": 3.061, "dielectric_dependent_pbe0": 3.437, "dielectric_dependent_pbe0_with_vibrations": 3.343}, "cations": {"La": {"anions_around": 5.857, "median_bond_angstrom": 2.458}, "Zr": {"anions_around": 5.75, "median_bond_angstrom": 2.156}}, "largest_force_left_ev_angstrom": 0.038, "structure_from_learned_potential": {"lattice_angstrom": [[11.989, 0.0, 0.0], [0.0, 11.989, 0.0], [0.0, 0.0, 11.989]], "sites_fractional": [["La", 0.6743, 0.1197, 0.725], ["La", 0.8135, 0.3735, 0.59], ["O", 0.0878, 0.1435, 0.2367], ["La", 0.1739, 0.2364, 0.0741], ["O", 0.0602, 0.851, 0.1635], ["N", 0.8563, 0.684, 0.8679], ["N", 0.8108, 0.5469, 0.6777], ["La", 0.5684, 0.7384, 0.2581], ["O", 0.8231, 0.4523, 0.9419], ["La", 0.016, 0.4836, 0.1169], ["N", 0.8061, 0.1324, 0.0562], ["O", 0.7807, 0.271, 0.7605], ["La", 0.9758, 0.9691, 0.6783], ["Zr", 0.55, 0.4633, 0.3362], ["O", 0.8978, 0.9418, 0.3246], ["O", 0.0809, 0.8839, 0.8326], ["O", 0.0714, 0.0902, 0.9875], ["N", 0.8298, 0.8431, 0.0861], ["O", 0.5668, 0.5815, 0.7351], ["Zr", 0.191, 0.0353, 0.8707], ["La", 0.4343, 0.1016, 0.0161], ["O", 0.252, 0.5832, 0.518], ["La", 0.7408, 0.6428, 0.0239], ["N", 0.3656, 0.7812, 0.2192], ["La", 0.4626, 0.6553, 0.8788], ["O", 0.1682, 0.2816, 0.4738], ["La", 0.0909, 0.8917, 0.3974], ["O", 0.8152, 0.0066, 0.7947], ["O", 0.3783, 0.1428, 0.4125], ["La", 0.7304, 0.9662, 0.9651], ["La", 0.6507, 0.4212, 0.8256], ["La", 0.735, 0.9279, 0.4598], ["La", 0.2032, 0.7691, 0.7181], ["La", 0.9531, 0.6717, 0.5549], ["O", 0.0661, 0.6009, 0.7306], ["O", 0.391, 0.4817, 0.2405], ["O", 0.5595, 0.3364, 0.669], ["La", 0.4512, 0.8058, 0.5215], ["O", 0.6197, 0.7793, 0.9019], ["O", 0.0709, 0.8153, 0.5824], ["La", 0.461, 0.4042, 0.0731], ["La", 0.2457, 0.7973, 0.066], ["La", 0.9626, 0.2385, 0.8547], ["O", 0.88, 0.3726, 0.2281], ["O", 0.7146, 0.1171, 0.5338], ["N", 0.2891, 0.9167, 0.4506], ["La", 0.5358, 0.2171, 0.5058], ["O", 0.9927, 0.7089, 0.369], ["O", 0.7547, 0.7529, 0.3393], ["O", 0.2725, 0.6938, 0.8919], ["O", 0.2861, 0.4171, 0.6999], ["O", 0.3721, 0.465, 0.9126], ["La", 0.4471, 0.9433, 0.7702], ["La", 0.7454, 0.3038, 0.1012], ["Zr", 0.9157, 0.5323, 0.8063], ["N", 0.487, 0.6336, 0.4096], ["O", 0.5876, 0.3385, 0.2162], ["O", 0.4489, 0.1226, 0.6618], ["O", 0.6923, 0.4305, 0.4332], ["O", 0.9823, 0.3807, 0.7166], ["La", 0.3963, 0.2835, 0.7873], ["La", 0.3815, 0.9794, 0.3023], ["La", 0.9911, 0.7794, 0.9707], ["La", 0.015, 0.2743, 0.3526], ["Zr", 0.8905, 0.7887, 0.2399], ["O", 0.3996, 0.756, 0.703], ["N", 0.3216, 0.9467, 0.9598], ["O", 0.0792, 0.1186, 0.7515], ["O", 0.2616, 0.9686, 0.718], ["N", 0.291, 0.1744, 0.9095], ["O", 0.3581, 0.2277, 0.1498], ["O", 0.8831, 0.6253, 0.1642], ["O", 0.6508, 0.5671, 0.2261], ["La", 0.2424, 0.0913, 0.5614], ["La", 0.4356, 0.512, 0.5919], ["La", 0.3077, 0.3078, 0.3288], ["La", 0.9564, 0.0353, 0.1438], ["N", 0.4471, 0.3814, 0.4482], ["O", 0.9533, 0.446, 0.4695], ["O", 0.1054, 0.6287, 0.0271], ["O", 0.5497, 0.9045, 0.3722], ["N", 0.0737, 0.3721, 0.9662], ["O", 0.5682, 0.0418, 0.8826], ["La", 0.3004, 0.6248, 0.3324], ["La", 0.192, 0.5095, 0.8782], ["O", 0.5863, 0.5323, 0.9816], ["La", 0.1301, 0.4362, 0.5901], ["O", 0.5445, 0.285, 0.9358], ["La", 0.7114, 0.7332, 0.7273], ["La", 0.819, 0.5364, 0.3314], ["O", 0.5969, 0.8851, 0.6255], ["O", 0.0617, 0.0404, 0.5106], ["O", 0.1341, 0.3801, 0.2391], ["O", 0.8355, 0.8212, 0.5911]]}, "structure_after_r2scan": {"lattice_angstrom": [[12.114, 0.224, 0.18], [0.224, 11.661, 0.229], [0.18, 0.229, 12.104]], "sites_fractional": [["La", 0.6717, 0.0893, 0.7055], ["La", 0.8053, 0.3722, 0.6009], ["O", 0.0965, 0.1087, 0.2464], ["La", 0.1784, 0.2269, 0.0785], ["O", 0.0479, 0.8512, 0.1425], ["N", 0.851, 0.6858, 0.8782], ["N", 0.8067, 0.5657, 0.6747], ["La", 0.5725, 0.7573, 0.2573], ["O", 0.8258, 0.4348, 0.9278], ["La", 0.0303, 0.4891, 0.1343], ["N", 0.8176, 0.1624, 0.0412], ["O", 0.8064, 0.2246, 0.7585], ["La", 0.9762, 0.99, 0.6705], ["Zr", 0.5436, 0.4784, 0.3437], ["O", 0.8953, 0.9508, 0.3086], ["O", 0.084, 0.8904, 0.8157], ["O", 0.0745, 0.0897, 0.9761], ["N", 0.8156, 0.8567, 0.0873], ["O", 0.5119, 0.4752, 0.7592], ["Zr", 0.1962, 0.0383, 0.8571], ["La", 0.43, 0.0919, 0.0061], ["O", 0.2303, 0.6026, 0.528], ["La", 0.7319, 0.6392, 0.0241], ["N", 0.3737, 0.8009, 0.208], ["La", 0.4619, 0.6059, 0.88], ["O", 0.1732, 0.2872, 0.479], ["La", 0.0889, 0.9247, 0.3853], ["O", 0.8118, 0.955, 0.8018], ["O", 0.3837, 0.1524, 0.4092], ["La", 0.7306, 0.9983, 0.9721], ["La", 0.6614, 0.3674, 0.8434], ["La", 0.7449, 0.939, 0.4369], ["La", 0.2049, 0.7641, 0.6973], ["La", 0.9591, 0.6904, 0.5419], ["O", 0.0567, 0.6119, 0.7271], ["O", 0.3926, 0.4983, 0.2475], ["O", 0.6066, 0.2823, 0.6716], ["La", 0.458, 0.841, 0.5248], ["O", 0.6005, 0.7464, 0.8949], ["O", 0.0705, 0.8393, 0.575], ["La", 0.4604, 0.3829, 0.0926], ["La", 0.2442, 0.791, 0.0572], ["La", 0.9601, 0.2461, 0.8727], ["O", 0.8862, 0.3686, 0.2384], ["O", 0.7238, 0.1141, 0.5187], ["N", 0.2875, 0.9239, 0.4397], ["La", 0.5422, 0.2253, 0.4957], ["O", 0.0105, 0.725, 0.3588], ["O", 0.7681, 0.7503, 0.3429], ["O", 0.2877, 0.7013, 0.8789], ["O", 0.272, 0.4291, 0.7124], ["O", 0.3471, 0.4599, 0.9601], ["La", 0.4457, 0.8853, 0.808], ["La", 0.7527, 0.3273, 0.12], ["Zr", 0.9083, 0.5386, 0.7998], ["N", 0.4821, 0.657, 0.4099], ["O", 0.5852, 0.3378, 0.2405], ["O", 0.4202, 0.1538, 0.6399], ["O", 0.6845, 0.4324, 0.4412], ["O", 0.9786, 0.3865, 0.7252], ["La", 0.4029, 0.2884, 0.7767], ["La", 0.3758, 0.0015, 0.2894], ["La", 0.9821, 0.7928, 0.9541], ["La", 0.0211, 0.2526, 0.3701], ["Zr", 0.8962, 0.7876, 0.2293], ["O", 0.4151, 0.7207, 0.6802], ["N", 0.3148, 0.9412, 0.9564], ["O", 0.1025, 0.1238, 0.7326], ["O", 0.2868, 0.9518, 0.7138], ["N", 0.2922, 0.1758, 0.9041], ["O", 0.3574, 0.2059, 0.1604], ["O", 0.88, 0.6243, 0.1644], ["O", 0.6522, 0.5728, 0.2309], ["La", 0.2536, 0.0992, 0.5651], ["La", 0.4128, 0.5346, 0.5939], ["La", 0.3087, 0.323, 0.3367], ["La", 0.9586, 0.0422, 0.1353], ["N", 0.4421, 0.3965, 0.4596], ["O", 0.9462, 0.4324, 0.4749], ["O", 0.1029, 0.6383, 0.0184], ["O", 0.5541, 0.9244, 0.3639], ["N", 0.0729, 0.3743, 0.9863], ["O", 0.5619, 0.021, 0.8719], ["La", 0.3034, 0.6624, 0.3381], ["La", 0.1829, 0.5096, 0.8838], ["O", 0.5982, 0.4936, 0.9952], ["La", 0.1221, 0.4379, 0.5966], ["O", 0.5336, 0.2607, 0.9442], ["La", 0.7314, 0.7683, 0.7375], ["La", 0.8143, 0.5346, 0.3408], ["O", 0.5944, 0.9041, 0.6428], ["O", 0.0389, 0.0758, 0.4931], ["O", 0.1387, 0.3576, 0.2404], ["O", 0.8409, 0.8431, 0.5809]]}, "run_times": ["r²SCAN and HSE06 on the channel's crystal in our DFT code (4 atoms): 11 s on 16 vCPUs (Intel Xeon).", "melt, quench and vibrations of the glass with PET-MAD, 6 runs (94 atoms): 1,153 to 1,709 s each on 4 vCPUs (AMD EPYC).", "r²SCAN relaxation of the glass in our DFT code, 6 runs (94 atoms): 310 to 923 s each on 16 vCPUs (Intel Xeon).", "levels of the glass in our DFT code, once with HSE06 and twice with dielectric-dependent PBE0, 6 runs (94 atoms): 392 to 579 s each on 16 vCPUs (Intel Xeon).", "melt and quench of the insulator on the channel with PET-MAD, 10 runs (275 atoms): 778 to 1,650 s each on 16 vCPUs (AMD EPYC, Intel Xeon).", "r²SCAN relaxation of the stack in our DFT code, 10 runs (365 atoms): 653 to 1,180 s each on 16 vCPUs (AMD EPYC, Intel Xeon)."]}